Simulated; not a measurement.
{"formula": "ScIn5", "space_group": "Cmmm", "property": "electric field gradients and quadrupole couplings", "method": {"name": "r²SCAN", "program": "dft", "known_error": "In our tests on 74 crystals, 83 quadrupole couplings of various elements lay typically 10% from the measured ones, and within 25% four times in five, though small ones can be far off."}, "notes": ["The gradients are for atoms at rest. Vzz is the tensor's principal value of largest size. A coupling is the size of eQVzz/h, for the isotope's tabulated quadrupole moment Q (Stone, IAEA, INDC(NDS)-0833, 2021). A site's number counts its element's sites in the structure's order.", "Spin–orbit coupling is left out, which can move the gradients at and beside In. In our tests it moved some heavy elements' by next to nothing, and Bi's in Bi₂Se₃ by over half."], "caution": "Some of these results are doubtful; see the notes after them.", "structure": {"cell": {"a": 4.445, "b": 14.652, "c": 4.412}, "sites": [["Sc", "2a", 0, 0, 0], ["In", "2c", 0.5, 0, 0.5], ["In", "4i", 0, 0.345, 0], ["In", "4j", 0, 0.1667, 0.5]], "relaxed_in": "r²SCAN", "starting_structure": "a calculated one from the Alexandria database"}, "values": {"sites": {"Sc": {"Vzz_1e21_V_per_m2": -0.38, "asymmetry": 0.43, "isotope": "45Sc", "quadrupole_coupling_size_MHz": 2.02, "highest_NQR_line_MHz": 0.425}, "In1": {"Vzz_1e21_V_per_m2": 14.7, "asymmetry": 0.31, "Vzz_axis": "along b", "isotope": "115In", "quadrupole_coupling_size_MHz": 274, "highest_NQR_line_MHz": 45.3}, "In2": {"Vzz_1e21_V_per_m2": -6.54, "asymmetry": 0.27, "Vzz_axis": "along a", "isotope": "115In", "quadrupole_coupling_size_MHz": 122, "highest_NQR_line_MHz": 20.2}, "In3": {"Vzz_1e21_V_per_m2": 2.73, "asymmetry": 0.94, "Vzz_axis": "along a", "isotope": "115In", "quadrupole_coupling_size_MHz": 51.0, "highest_NQR_line_MHz": 7.87}}}, "ground_state": {"method": "r²SCAN", "program": "dft", "energy_above_hull_meV_per_atom": 82, "magnetic_order": "none"}, "notes_on_the_results": {"notes": ["At In3, a coarser mesh of k-points changes the gradient by 5%.", "By Löwdin's projections, In1's p orbital along the axis of Vzz holds 0.55 electrons, and the two across it 0.78 each on average; In2's p orbital along the axis of Vzz holds 0.70 electrons, and the two across it 0.60 each on average; In3's p orbital along the axis of Vzz holds 0.61 electrons, and the two across it 0.67 each on average. These counts move charge from anions to cations, so they compare only between sites with like neighbours, and to about 0.03 electron. In our tests such counts followed large changes of a gradient, but not always those of about 10%.", "At Sc, a coarser mesh of k-points may change the gradient by up to a quarter, or by 0.04 × 10²¹ V/m² where it is small.", "Where the asymmetry is near 1, Vzz's sign and axis say little."]}, "run_times": {"this_property": ["r²SCAN single point with electric field gradients, 2 runs (6 atoms): 19 s (1,350 k-points) and 29 s (2,808 k-points) on 16 vCPUs (Intel Xeon).", "r²SCAN single point (6 atoms, 672 k-points): 45 s on 4 vCPUs (Intel Xeon).", "Together these used 16 vCPU-minutes."]}}